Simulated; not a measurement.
{"material": "K(110) on BN(0001) (layered boron nitride structure)", "family": "metal films on covalent crystals", "design": {"metal": "K(110)", "substrate": "hBN(0001)"}, "interface": "K(110) on BN(0001) (layered boron nitride structure)", "metal_structure": "bcc", "model": "A clean film on a clean face, at 0 K. It is strained to a common cell with at least six of its atoms to a layer, and never to a smaller one or a multiple of that, even where the two lattices match, so it usually meets the face at many different sites. The work of adhesion is the work to part them, or twice the metal's surface energy if that is less. The contact angle follows from it by the Young–Dupré equation.", "method": "r²SCAN+rVV10 with PAW at 450 eV, in the DFT code. The learned potential PET-MAD searched for the face's reconstruction and the film's placing, and DFT relaxed the lowest that it found, with the ceramic's lower half held and the film's outer layers rigid. There is no dipole correction. Each material's crystal and surface energy, and an insulator's band edges, were calculated once beforehand, and aren't among this design's timed runs.", "check_against_measurements": {"summary": "This method failed its check. The work of adhesion was compared with published wetting, mostly read at second hand. Nearly all is of liquid drops, whose works were divided by 0.78, the median ratio of the liquids' measured tensions to the calculated surface energies. On 27 pairs, changes were 0.65 J/m² off, where 0.45 was allowed and predicting none gives 0.61, and the values were 0.7 J/m² too high on average, perhaps because the measured faces were oxidised. Changes of metal on one crystal were 0.44 off, against 0.70, and changes of crystal 0.92, against 0.36. The angle was not scored, and the height and the barrier are unchecked. Only six of the listed crystals were compared, and no film of Sb, Bi or a compound.", "properties": {}}, "caution": "Some of these results are doubtful; see the notes after them.", "work_of_adhesion_J_per_m2": 0.15, "work_to_part_J_per_m2": 0.15, "work_to_part_before_sides_relax_J_per_m2": 0.15, "work_to_part_by_PET_MAD_J_per_m2": 0.18, "given_back_as_sides_relax_J_per_m2": {"film": 0.0, "ceramic": 0.0}, "contact_angle_degrees": 84, "metal_surface_energy_J_per_m2": 0.13, "ceramic_surface_energy_mean_of_both_faces_J_per_m2": 0.2, "first_layer_above_highest_ceramic_atom_angstrom": 4.06, "first_layer_to_nearest_ceramic_atom": {"K–B": {"least_angstrom": 4.12, "mean_angstrom": 4.17, "film_atoms": 6, "film_atoms_near_the_least": 6, "near_means_within_angstrom": 0.35}, "K–N": {"least_angstrom": 4.07, "mean_angstrom": 4.15, "film_atoms": 6, "film_atoms_near_the_least": 6, "near_means_within_angstrom": 0.35}}, "in_the_top_angstrom_of_a_cell_of_the_bare_face": "1 N and 1 B", "area_angstrom2": 108.3, "film_principal_strains": [-0.0372, -0.0567], "angle_as_laid_between_film_shortest_in_plane_bond_and_face_shortest_repeat_degrees": 4.7, "k_mesh": [5, 1, 1], "electron_barrier_with_HSE06_edges_eV": 1.17, "ceramic_HSE06_gap_on_its_mesh_eV": 5.73, "barrier_range_over_the_middle_atoms_eV": 0.07, "barrier_definition": "The bulk's HSE06 conduction edge, lined up on the electrostatic potential at the slab's middle atoms, less the slab's r²SCAN+rVV10 Fermi level. The range is the span of those atoms' line-ups. That span is between single sites of a thin, relaxed slab, and isn't the mean's error. In 173 test designs the innermost atoms alone moved the mean by at most about 0.25 eV.", "bulk_HSE06_and_r2SCAN_edges_seconds_on_16_CPUs": 17, "structure_relaxed_by_PET_MAD": {"cell_angstrom": [[-5.001, 0.0, 0.0], [0.0, -21.655, 0.0], [0.0, 0.0, 36.411]], "elements": ["B", "B", "B", "B", "B", "B", "B", "B", "B", "B", "B", "B", "B", "B", "B", "B", "B", "B", "B", "B", "N", "N", "N", "N", "N", "N", "N", "N", "N", "N", "N", "N", "N", "N", "N", "N", "N", "N", "N", "N", "B", "B", "B", "B", "B", "B", "B", "B", "B", "B", "B", "B", "B", "B", "B", "B", "B", "B", "B", "B", "N", "N", "N", "N", "N", "N", "N", "N", "N", "N", "N", "N", "N", "N", "N", "N", "N", "N", "N", "N", "B", "B", "B", "B", "B", "B", "B", "B", "B", "B", "B", "B", "B", "B", "B", "B", "B", "B", "B", "B", "N", "N", "N", "N", "N", "N", "N", "N", "N", "N", "N", "N", "N", "N", "N", "N", "N", "N", "N", "N", "B", "B", "B", "B", "B", "B", "B", "B", "B", "B", "B", "B", "B", "B", "B", "B", "B", "B", "B", "B", "N", "N", "N", "N", "N", "N", "N", "N", "N", "N", "N", "N", "N", "N", "N", "N", "N", "N", "N", "N", "K", "K", "K", "K", "K", "K", "K", "K", "K", "K", "K", "K", "K", "K", "K", "K", "K", "K", "K", "K", "K", "K", "K", "K"], "positions_angstrom": [[-2.49, -18.763, 5.502], [-4.991, -18.763, 5.502], [-1.24, -16.598, 5.502], [-2.49, -14.432, 5.502], [-3.741, -16.598, 5.502], [-4.991, -14.432, 5.502], [-1.24, -12.267, 5.502], [-2.49, -10.101, 5.502], [-3.741, -12.267, 5.502], [-4.991, -10.101, 5.502], [-1.24, -7.936, 5.502], [-2.49, -5.77, 5.502], [-3.741, -7.936, 5.502], [-4.991, -5.77, 5.502], [-1.24, -3.605, 5.502], [-2.49, -1.439, 5.502], [-3.741, -3.605, 5.502], [-4.991, -1.439, 5.502], [-1.24, -20.929, 5.502], [-3.741, -20.929, 5.502], [-3.74, -18.042, 5.5], [-1.24, -18.042, 5.5], [-2.49, -15.876, 5.5], [-3.74, -13.711, 5.5], [-4.991, -15.876, 5.5], [-1.24, -13.711, 5.5], [-2.49, -11.545, 5.5], [-3.74, -9.38, 5.5], [-4.991, -11.545, 5.5], [-1.24, -9.38, 5.5], [-2.49, -7.214, 5.5], [-3.74, -5.048, 5.5], [-4.991, -7.214, 5.5], [-1.24, -5.048, 5.5], [-2.49, -2.883, 5.5], [-3.741, -0.718, 5.5], [-4.991, -2.883, 5.5], [-1.24, -0.718, 5.5], [-2.49, -20.207, 5.5], [-4.991, -20.207, 5.5], [-3.751, -18.046, 8.813], [-1.25, -18.046, 8.813], [-2.5, -15.88, 8.813], [-3.751, -13.715, 8.813], [0.0, -15.88, 8.813], [-1.25, -13.715, 8.813], [-2.5, -11.549, 8.813], [-3.751, -9.384, 8.813], [0.0, -11.549, 8.813], [-1.25, -9.384, 8.813], [-2.5, -7.218, 8.813], [-3.751, -5.053, 8.813], [0.0, -7.218, 8.813], [-1.25, -5.053, 8.813], [-2.5, -2.887, 8.813], [-3.751, -0.722, 8.813], [0.0, -2.887, 8.813], [-1.25, -0.722, 8.813], [-2.5, -20.211, 8.813], [0.0, -20.211, 8.813], [-2.5, -18.768, 8.813], [0.0, -18.768, 8.813], [-1.25, -16.602, 8.813], [-2.5, -14.437, 8.813], [-3.751, -16.602, 8.813], [0.0, -14.437, 8.813], [-1.25, -12.271, 8.813], [-2.5, -10.106, 8.813], [-3.751, -12.271, 8.813], [0.0, -10.106, 8.813], [-1.25, -7.94, 8.813], [-2.5, -5.775, 8.813], [-3.751, -7.94, 8.813], [0.0, -5.775, 8.813], [-1.25, -3.609, 8.813], [-2.5, -1.444, 8.813], [-3.751, -3.609, 8.813], [0.0, -1.444, 8.813], [-1.25, -20.933, 8.813], [-3.751, -20.933, 8.813], [-2.512, -18.774, 12.601], [-0.012, -18.774, 12.6], [-1.262, -16.608, 12.61], [-2.512, -14.442, 12.608], [-3.763, -16.608, 12.61], [-0.012, -14.442, 12.607], [-1.262, -12.277, 12.601], [-2.512, -10.112, 12.592], [-3.762, -12.277, 12.6], [-0.012, -10.111, 12.593], [-1.262, -7.946, 12.592], [-2.513, -5.78, 12.597], [-3.763, -7.946, 12.59], [-0.012, -5.78, 12.596], [-1.262, -3.615, 12.594], [-2.513, -1.449, 12.591], [-3.763, -3.615, 12.595], [-0.012, -1.449, 12.591], [-1.262, -20.939, 12.593], [-3.763, -20.939, 12.592], [-3.763, -18.052, 12.61], [-1.262, -18.052, 12.609], [-2.513, -15.886, 12.617], [-3.763, -13.72, 12.609], [-0.012, -15.886, 12.616], [-1.262, -13.72, 12.611], [-2.512, -11.555, 12.601], [-3.763, -9.39, 12.594], [-0.012, -11.555, 12.605], [-1.262, -9.39, 12.598], [-2.513, -7.224, 12.597], [-3.763, -5.058, 12.604], [-0.012, -7.224, 12.598], [-1.263, -5.058, 12.603], [-2.513, -2.893, 12.598], [-3.763, -0.727, 12.594], [-0.012, -2.893, 12.599], [-1.263, -0.727, 12.598], [-2.513, -20.217, 12.601], [-0.012, -20.217, 12.599], [-3.665, -18.096, 16.052], [-1.166, -18.098, 16.067], [-2.416, -15.932, 16.069], [-3.665, -13.767, 16.083], [0.087, -15.931, 16.08], [-1.162, -13.764, 16.072], [-2.412, -11.6, 16.052], [-3.663, -9.435, 16.032], [0.086, -11.6, 16.041], [-1.161, -9.437, 16.033], [-2.412, -7.269, 16.039], [-3.66, -5.105, 16.048], [0.091, -7.27, 16.053], [-1.162, -5.103, 16.06], [-2.412, -2.94, 16.067], [-3.666, -0.772, 16.041], [0.087, -2.937, 16.053], [-1.162, -0.772, 16.031], [-2.414, -20.263, 16.033], [0.086, -20.265, 16.034], [-2.416, -18.819, 16.056], [0.086, -18.82, 16.074], [-1.165, -16.653, 16.096], [-2.413, -14.488, 16.098], [-3.665, -16.653, 16.076], [0.086, -14.488, 16.097], [-1.162, -12.322, 16.063], [-2.412, -10.156, 16.046], [-3.663, -12.322, 16.083], [0.089, -10.157, 16.038], [-1.161, -7.992, 16.064], [-2.411, -5.826, 16.056], [-3.66, -7.991, 16.052], [0.09, -5.825, 16.078], [-1.162, -3.66, 16.079], [-2.414, -1.494, 16.073], [-3.663, -3.661, 16.08], [0.086, -1.494, 16.044], [-1.164, -20.985, 16.04], [-3.664, -20.984, 16.044], [-4.338, -4.74, 19.288], [-6.803, -1.154, 19.412], [-4.302, -11.998, 19.425], [-6.842, -8.373, 19.352], [-4.264, -19.207, 19.397], [-6.76, -15.587, 19.326], [-6.848, -3.92, 23.236], [-4.332, -0.318, 23.281], [-6.834, -11.119, 23.275], [-4.344, -7.506, 23.22], [-6.826, -18.346, 23.259], [-4.326, -14.745, 23.268], [-4.368, -4.016, 27.162], [-6.868, -0.406, 27.162], [-4.367, -11.234, 27.162], [-6.868, -7.625, 27.162], [-4.367, -18.452, 27.162], [-6.868, -14.843, 27.162], [-6.868, -4.016, 30.911], [-4.368, -0.406, 30.911], [-6.868, -11.234, 30.911], [-4.368, -7.625, 30.911], [-6.868, -18.452, 30.911], [-4.368, -14.843, 30.911]]}, "structure_relaxed_by_DFT": {"cell_angstrom": [[-5.001, 0.0, 0.0], [0.0, -21.655, 0.0], [0.0, 0.0, 36.411]], "elements": ["B", "B", "B", "B", "B", "B", "B", "B", "B", "B", "B", "B", "B", "B", "B", "B", "B", "B", "B", "B", "N", "N", "N", "N", "N", "N", "N", "N", "N", "N", "N", "N", "N", "N", "N", "N", "N", "N", "N", "N", "B", "B", "B", "B", "B", "B", "B", "B", "B", "B", "B", "B", "B", "B", "B", "B", "B", "B", "B", "B", "N", "N", "N", "N", "N", "N", "N", "N", "N", "N", "N", "N", "N", "N", "N", "N", "N", "N", "N", "N", "B", "B", "B", "B", "B", "B", "B", "B", "B", "B", "B", "B", "B", "B", "B", "B", "B", "B", "B", "B", "N", "N", "N", "N", "N", "N", "N", "N", "N", "N", "N", "N", "N", "N", "N", "N", "N", "N", "N", "N", "B", "B", "B", "B", "B", "B", "B", "B", "B", "B", "B", "B", "B", "B", "B", "B", "B", "B", "B", "B", "N", "N", "N", "N", "N", "N", "N", "N", "N", "N", "N", "N", "N", "N", "N", "N", "N", "N", "N", "N", "K", "K", "K", "K", "K", "K", "K", "K", "K", "K", "K", "K", "K", "K", "K", "K", "K", "K", "K", "K", "K", "K", "K", "K"], "positions_angstrom": [[-2.49, -18.763, 5.502], [-4.991, -18.763, 5.502], [-1.24, -16.598, 5.502], [-2.49, -14.432, 5.502], [-3.741, -16.598, 5.502], [-4.991, -14.432, 5.502], [-1.24, -12.267, 5.502], [-2.49, -10.101, 5.502], [-3.741, -12.267, 5.502], [-4.991, -10.101, 5.502], [-1.24, -7.936, 5.502], [-2.49, -5.77, 5.502], [-3.741, -7.936, 5.502], [-4.991, -5.77, 5.502], [-1.24, -3.605, 5.502], [-2.49, -1.439, 5.502], [-3.741, -3.605, 5.502], [-4.991, -1.439, 5.502], [-1.24, -20.929, 5.502], [-3.741, -20.929, 5.502], [-3.74, -18.042, 5.5], [-1.24, -18.042, 5.5], [-2.49, -15.876, 5.5], [-3.74, -13.711, 5.5], [-4.991, -15.876, 5.5], [-1.24, -13.711, 5.5], [-2.49, -11.545, 5.5], [-3.74, -9.38, 5.5], [-4.991, -11.545, 5.5], [-1.24, -9.38, 5.5], [-2.49, -7.214, 5.5], [-3.74, -5.048, 5.5], [-4.991, -7.214, 5.5], [-1.24, -5.048, 5.5], [-2.49, -2.883, 5.5], [-3.741, -0.718, 5.5], [-4.991, -2.883, 5.5], [-1.24, -0.718, 5.5], [-2.49, -20.207, 5.5], [-4.991, -20.207, 5.5], [-3.751, -18.046, 8.813], [-1.25, -18.046, 8.813], [-2.5, -15.88, 8.813], [-3.751, -13.715, 8.813], [0.0, -15.88, 8.813], [-1.25, -13.715, 8.813], [-2.5, -11.549, 8.813], [-3.751, -9.384, 8.813], [0.0, -11.549, 8.813], [-1.25, -9.384, 8.813], [-2.5, -7.218, 8.813], [-3.751, -5.053, 8.813], [0.0, -7.218, 8.813], [-1.25, -5.053, 8.813], [-2.5, -2.887, 8.813], [-3.751, -0.722, 8.813], [0.0, -2.887, 8.813], [-1.25, -0.722, 8.813], [-2.5, -20.211, 8.813], [0.0, -20.211, 8.813], [-2.5, -18.768, 8.813], [0.0, -18.768, 8.813], [-1.25, -16.602, 8.813], [-2.5, -14.437, 8.813], [-3.751, -16.602, 8.813], [0.0, -14.437, 8.813], [-1.25, -12.271, 8.813], [-2.5, -10.106, 8.813], [-3.751, -12.271, 8.813], [0.0, -10.106, 8.813], [-1.25, -7.94, 8.813], [-2.5, -5.775, 8.813], [-3.751, -7.94, 8.813], [0.0, -5.775, 8.813], [-1.25, -3.609, 8.813], [-2.5, -1.444, 8.813], [-3.751, -3.609, 8.813], [0.0, -1.444, 8.813], [-1.25, -20.933, 8.813], [-3.751, -20.933, 8.813], [-2.479, -18.787, 12.129], [0.021, -18.787, 12.128], [-1.229, -16.622, 12.128], [-2.479, -14.456, 12.128], [-3.73, -16.622, 12.128], [0.021, -14.456, 12.128], [-1.229, -12.291, 12.128], [-2.479, -10.125, 12.128], [-3.73, -12.29, 12.128], [0.021, -10.125, 12.128], [-1.229, -7.96, 12.128], [-2.479, -5.794, 12.128], [-3.73, -7.96, 12.128], [0.021, -5.794, 12.127], [-1.229, -3.628, 12.128], [-2.48, -1.463, 12.129], [-3.73, -3.628, 12.128], [0.021, -1.463, 12.129], [-1.229, -20.953, 12.129], [-3.73, -20.953, 12.129], [-3.73, -18.065, 12.129], [-1.229, -18.065, 12.129], [-2.479, -15.9, 12.128], [-3.73, -13.734, 12.129], [0.021, -15.9, 12.128], [-1.229, -13.734, 12.128], [-2.479, -11.569, 12.129], [-3.73, -9.403, 12.129], [0.021, -11.569, 12.129], [-1.229, -9.403, 12.129], [-2.479, -7.238, 12.128], [-3.73, -5.072, 12.128], [0.021, -7.238, 12.128], [-1.229, -5.072, 12.128], [-2.48, -2.907, 12.13], [-3.73, -0.741, 12.13], [0.021, -2.907, 12.129], [-1.229, -0.741, 12.13], [-2.479, -20.231, 12.13], [0.021, -20.231, 12.13], [-3.714, -18.079, 15.446], [-1.215, -18.079, 15.453], [-2.465, -15.914, 15.442], [-3.715, -13.749, 15.454], [0.036, -15.914, 15.446], [-1.214, -13.748, 15.448], [-2.464, -11.582, 15.452], [-3.715, -9.417, 15.448], [0.035, -11.583, 15.445], [-1.214, -9.418, 15.449], [-2.465, -7.252, 15.443], [-3.714, -5.087, 15.441], [0.036, -7.252, 15.45], [-1.215, -5.086, 15.444], [-2.464, -2.921, 15.454], [-3.715, -0.755, 15.452], [0.036, -2.92, 15.448], [-1.214, -0.755, 15.446], [-2.464, -20.245, 15.449], [0.036, -20.246, 15.45], [-2.464, -18.801, 15.446], [0.037, -18.801, 15.459], [-1.214, -16.635, 15.448], [-2.464, -14.471, 15.453], [-3.715, -16.636, 15.44], [0.036, -14.47, 15.446], [-1.214, -12.305, 15.445], [-2.465, -10.139, 15.448], [-3.715, -12.304, 15.458], [0.036, -10.139, 15.447], [-1.215, -7.974, 15.455], [-2.465, -5.808, 15.438], [-3.715, -7.974, 15.444], [0.036, -5.808, 15.447], [-1.214, -3.643, 15.446], [-2.464, -1.477, 15.458], [-3.715, -3.643, 15.453], [0.036, -1.477, 15.445], [-1.214, -20.967, 15.447], [-3.714, -20.966, 15.449], [-4.335, -4.552, 19.494], [-6.878, -0.938, 19.535], [-4.294, -11.732, 19.509], [-6.798, -8.136, 19.594], [-4.372, -18.984, 19.478], [-6.838, -15.359, 19.488], [-6.838, -4.221, 23.309], [-4.355, -0.606, 23.341], [-6.822, -11.445, 23.329], [-4.322, -7.83, 23.38], [-6.853, -18.656, 23.305], [-4.333, -15.052, 23.305], [-4.346, -4.02, 27.308], [-6.847, -0.411, 27.308], [-4.346, -11.239, 27.308], [-6.847, -7.629, 27.308], [-4.346, -18.457, 27.308], [-6.847, -14.848, 27.308], [-6.847, -4.02, 31.057], [-4.346, -0.411, 31.057], [-6.847, -11.239, 31.057], [-4.346, -7.63, 31.057], [-6.847, -18.457, 31.057], [-4.346, -14.848, 31.057]]}, "notes_on_the_results": {"known_limit": "The work to part is the strained film's, while the metal's surface energy is the unstrained one. The contact angle, the cap on the work of adhesion and any interface energy therefore mix the two, and may be biased where the strain changes the film's area by over 5%, as it does in this cell. The size of that bias wasn't calculated. "}, "run_times": ["search of a film's placings with PET-MAD (184 atoms): 152 s on 16 vCPUs (AMD EPYC).", "r²SCAN+rVV10 relaxation of a slab, 5 runs (24 to 184 atoms): 47 to 512 s each on 16 vCPUs (Intel Xeon).", "r²SCAN+rVV10 levels of a slab (184 atoms): 81 s on 16 vCPUs (Intel Xeon)."]}